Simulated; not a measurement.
{"film": "amorphous In–Zn oxide (In:Zn = 1:3)", "defect": "one H in an oxygen vacancy", "method": "Plane-wave PAW DFT in VASP 6.6.1, with the potentials In_d, Ga_d_GW, Zn, O and H, at 450 eV, in a periodic amorphous cell of about 72 metal atoms, made self-consistent at the one k-point (¼, ¼, ¼). Each run begins with a rough one in PBEsol, which in a charged cell gives a BRMIX warning, as it starts from neutral atoms. Every run is a single point at a structure that r²SCAN relaxed in our DFT code, in a cell that a learned potential had quenched. A defect's structure is a minimum from a search about one site. It needn't be the lowest there, nor its charge the stable one. The cell has one defect for about 100 O, and a uniform background cancels any charge. Its O are matched to the perfect film's by the least movement, which also names any vacant site, and a distance from the defect is from the nearest of that site and its H. r²SCAN and LAK are meta-GGAs, and HSE06 is a screened hybrid. A shift is a core electron's binding energy, as XPS sees it, less its element's mean in the perfect cell. An initial-state shift has no hole, and is that of the depth of r²SCAN's 1s level, for the metals too. A shift with the hole comes from the cost in total energy of taking an electron from one atom's O 1s, In 3d, Ga 2p or Zn 2p shell and out of the cell, while the valence electrons relax, without spin, and the atoms and the other core electrons are held. That cost less the 1s level's depth is set against its mean over eight O, or two atoms of that metal, drawn at random from the perfect cell, and the difference is added to the initial-state shift. A defect's cell is aligned with the perfect one on the levels of the half of the atoms that lie furthest from the defect. The atoms described are any hydroxyl's O, the nearest metal to any H on metal and, where electrons are trapped, the nearby metal or pair of metals whose spheres gain most s electrons in r²SCAN. Beside an H, those must also match the metals that hold the electrons in our DFT code. If that leaves no O or no metal, the most changed one is added, which is that within 4 Å whose 1s level the defect moves most, up or down. In, Ga and Zn count as bonded to O within 2.65, 2.35 and 2.5 Å, and to H within 2.45, 2.2 and 2.25, and H to O within 1.3.", "film's_making": "The film is modelled by 7 cubic, periodic and stoichiometric cells of 153 atoms, with no surface and no hydrogen of their own. A learned potential cooled each from a melt, at 30 K/ps from 1,900 to 700 K, at no pressure. Most compositions were cooled more slowly, but those like this one then tend to crystallise. 3 more of this film's cells were dropped for beginning to crystallise. r²SCAN relaxed the cells to zero pressure, though a cube keeps a shear stress of about 1 GPa, and aged them: it put a vacancy (neutral, and +2) or a proton at each O, or a hydride beside each metal atom, relaxed, undid that and relaxed again, and kept any form that was over 0.04 eV lower with no O–O or metal–metal bond. A wider search can still find lower ones. A sputtered or ALD film isn't made so, and its structure may differ.", "known_errors": "An initial-state shift can have the wrong sign beside a defect: in our first 450 or so defects, r²SCAN's hole added 0.4 to 1.0 eV at a hydroxyl, and took 0.3 to 1.0 eV from a metal with trapped electrons, 0.2 ± 0.1 from a hydride's metal and 0.1 ± 0.2 from an O beside a vacancy. Beside a charged defect that was alone, with no free carriers, the shifts would be roughly 0.2 eV higher for each positive charge and lower for each negative one, which can be 100% of them, and that isn't added. The few drawn atoms leave the zero of the shifts with a hole unsure by about 0.04 eV, or 8% of a shift of 0.5 eV. In five defects' cells, a cutoff of 600 eV or four k-points moved r²SCAN's shifts by at most 0.01 eV, or 2% of their mean size. Between gases, such shifts were within about 5% of those of PySCF with all electrons, though each metal had only two or three gases. No larger cell was tried, and no second code has repeated a film.", "lab_check": "Against hydroxyls' measured O 1s shifts in eight crystalline hydroxides and oxyhydroxides, r²SCAN's were 14% (0.16 eV) off on average, mostly too small, which passes our bar of 25%. LAK's and HSE06's were 12% off. In amorphous InGaZnO₄, ZnGa₂O₄ and ZnAl₂O₄, seven separations of O 1s from a metal's line, less the same in that metal's own oxide, were 92% (0.23 eV) off in r²SCAN, which misses that bar, though the sources themselves scatter by 0.1 to 0.3 eV. The shifts of metal–metal bonds in GaSe and InSe had the right sign and were 33% too small, but are too few for a test. No shift at a vacancy or a hydride was checked.", "series": "XPS shifts: single H atoms in oxygen vacancies in amorphous In–Zn oxide (In:Zn = 1:3)", "cell": {"name": "cell 6, site 146", "atoms_with_no_defect": "In18 Zn54 O81", "side_Å": 12.46, "film's_density_g/cm³": 6.03}, "charge": "+1", "hydrogen_is": "H on metal", "metals_about_the_vacant_site_in_the_perfect_film": "InZn3", "atoms_within_4_Å_of_the_defect_or_described_below,_by_their_numbers_in_this_cell,_xyz_in_Å": "the vacant site: -0.20 -0.11 0.63; H 152: 0.00 0.00 0.00; Zn 23: 0.81 1.32 -0.59; Zn 67: -1.55 0.06 -0.87; In 7: 0.46 -2.36 1.05; O 118: -2.25 1.45 0.40; Zn 54: -1.76 1.62 2.27; O 127: -1.06 -0.45 -2.67; O 149: -0.32 -2.83 -0.76; O 119: 2.44 -1.71 0.33; O 109: 2.55 1.64 0.14; O 108: -1.76 -2.55 1.70; O 138: 1.38 1.34 -2.56; O 114: -2.24 0.04 3.10; O 92: 0.53 -2.07 3.12; O 72: 0.12 3.17 -0.72; Zn 56: 3.16 -0.01 0.93; Zn 27: 0.75 -0.45 -3.33; Zn 66: 0.69 -0.43 3.98; Zn 64: -3.21 -1.28 2.06; Zn 19: -1.84 2.93 -0.73; Zn 30: 2.93 -1.61 -1.58; Zn 37: -2.04 -3.35 -0.05; O 82: -3.37 0.34 -1.72; O 77: -0.80 3.19 2.43", "atoms": [{"line": "O 1s of atom 118", "is": "the most changed O within 4 Å", "neighbours_(and_how_many_O_each_metal_has)": "Zn at 1.91 Å (4 O), Zn at 1.94 Å (3 O), Zn at 2.00 Å (3 O), In at 2.16 Å (5 O)", "from_the_defect_Å": 2.59, "in_the_perfect_film": "Zn at 1.89 Å (4 O), Zn at 1.93 Å (4 O), Zn at 2.09 Å (4 O), In at 2.11 Å (5 O)", "moved_from_there_Å": 0.16, "initial-state_shift_in_r²SCAN_eV": 0.25, "of_which_the_change_from_the_perfect_film_eV": 0.39, "shift_with_the_hole_eV": {"r²SCAN": 0.31, "LAK": 0.29, "HSE06": 0.31}}, {"line": "Zn 2p of atom 23", "is": "the nearest metal to an H on metal", "neighbours": "O at 1.91, 1.98 and 2.06 Å; H at 1.65 Å; nearest metal Zn at 2.69 Å", "from_the_defect_Å": 1.65, "in_the_perfect_film": "O at 1.88, 1.93, 1.99 and 2.19 Å; nearest metal Zn at 2.72 Å", "moved_from_there_Å": 0.94, "initial-state_shift_in_r²SCAN_eV": 0.95, "of_which_the_change_from_the_perfect_film_eV": 0.56, "shift_with_the_hole_eV": {"r²SCAN": 0.5, "LAK": 0.49, "HSE06": 0.52}}], "other_atoms_within_4_Å": {"columns": "the atom (and its neighbours), its distance from the defect in Å, its initial-state shift in r²SCAN, and the change in that from the perfect film, in eV", "rows": ["Zn 67 (3 O and 1 H, was 4 O) 1.78 1.12 0.60", "In 7 (5 O, was 6 O) 2.38 0.10 0.47", "Zn 54 (3 O, was 4 O) 2.85 0.45 0.38", "O 127 (InZn3) 2.90 -0.06 -0.06", "O 149 (InZn2) 2.95 -0.43 0.30", "O 119 (In2Zn2) 3.00 0.74 0.21", "O 109 (Zn4) 3.03 0.02 -0.09", "O 108 (InZn3) 3.08 0.03 0.24", "O 138 (InZn3, was In2Zn2) 3.20 0.07 0.20", "O 114 (InZn2) 3.21 -0.14 0.18", "O 92 (InZn3) 3.25 0.49 0.24", "O 72 (InZn3) 3.25 0.20 -0.02", "Zn 56 (4 O) 3.29 -0.04 0.05", "Zn 27 (4 O) 3.44 -0.37 0.16", "Zn 66 (3 O) 3.48 0.99 0.05", "Zn 64 (4 O) 3.53 -0.17 0.14", "Zn 19 (4 O) 3.54 0.29 0.16", "Zn 30 (4 O) 3.70 0.09 0.15", "Zn 37 (4 O) 3.79 -0.19 0.11", "O 82 (In2Zn2) 3.79 -0.57 0.04", "O 77 (Zn3, was Zn4) 3.81 -0.05 -0.33"]}, "initial-state_shifts_in_r²SCAN_of_the_cell's_80_O": {"mean_change_from_the_perfect_film_of_the_12_within_4_Å_eV": 0.11, "greatest_eV": {"here": 0.74, "at_the_same_sites_in_the_perfect_film": 0.8}, "number_over_+0.8_eV": {"here": 0, "at_the_same_sites_in_the_perfect_film": 1}}, "rough_addition_to_the_shifts_beside_the_defect_if_it_were_alone,_with_no_background_or_free_carriers,_as_a_point_charge_in_the_film's_calculated_static_permittivity_eV": 0.2, "mean_seconds_for_one_hole_on_16_vCPUs,_with_the_last_two_starting_from_r²SCAN's_orbitals": {"the start in PBEsol": 228, "r²SCAN": 377, "LAK": 601, "HSE06": 2125}, "run_times": ["r²SCAN ground state, with core levels and field gradients, in VASP, 2 runs (153 atoms): 536 to 537 s each on 16 vCPUs (AMD EPYC, Intel Xeon).", "single points with a core hole in r²SCAN, then LAK, then HSE06, in VASP, 2 runs (153 atoms): 2,617 to 4,047 s each on 16 vCPUs (AMD EPYC, Intel Xeon).", "LAK ground state, with core levels and field gradients, in VASP (153 atoms): 631 s on 16 vCPUs (Intel Xeon).", "HSE06 ground state, with core levels and field gradients, in VASP (153 atoms): 2,627 s on 16 vCPUs (AMD EPYC)."]}